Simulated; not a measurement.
{"formula": "Ca2MgWO6", "space_group": "P2_1/c", "property": "point defect", "of": {"defect": "N on O's site", "site": ["O", "4e", 0.2589, 0.7162, 0.4509]}, "method": {"name": "HSE06 supercell at one k-point, with the atoms held where r²SCAN left them after a search in PBEsol, and corrected for its size", "program": "VASP 6.6.1, with our DFT code for the band gap and the permittivities, and pydefect 0.10.1 for the correction", "known_error": "Only two deep acceptors' levels were checked, which were 0.06 and 0.13 eV deeper than measured."}, "notes": ["In such a compound of W, HSE06's gap may be too wide as well as too narrow, and the levels' depths err with it.", "The remaining notes are on the crystal's structure and ground state.", "In a wide-gap oxide of Ti, V, Nb, Ta, Mo or W, the gap in r²SCAN is typically 0 to 15% below the measured edge of absorption, by our tests."], "caution": "Some of these results are doubtful; see the notes after them.", "structure": {"cell": {"a": 5.402, "b": 5.556, "c": 9.396, "beta": 124.95}, "sites": [["Ca", "4e", 0.2362, 0.0509, 0.7478], ["Mg", "2a", 0, 0, 0], ["W", "2d", 0.5, 0, 0.5], ["O", "4e", 0.17, 0.1953, 0.4563], ["O", "4e", 0.2589, 0.7162, 0.4509], ["O", "4e", 0.3483, 0.0276, 0.2595]], "relaxed_in": "r²SCAN", "starting_structure": "a measured one from the Crystallography Open Database"}, "values": {"host_band_gap_eV": 4.85, "stable_charges": [3, 2, -1], "further_charges_may_be_stable": true, "transition_levels": [{"charges": "+3/+2", "above_valence_band_eV": 1.31, "below_conduction_band_eV": 3.54}, {"charges": "+2/-1", "above_valence_band_eV": 2.01, "below_conduction_band_eV": 2.84}]}, "ground_state": {"method": "r²SCAN", "program": "our DFT code", "energy_above_hull_meV_per_atom": 0, "magnetic_order": "none"}, "notes_on_the_results": {"notes": ["Charges from +3 to −1 were calculated, in a supercell of 80 atoms whose images lie 10.8 Å apart. There, at one mean-value k-point, away from Γ, VASP relaxed 20 defect structures with PBEsol, and then, with r²SCAN, the best at each charge that the defect held. A relaxation stops, often at its first step in the second functional, once it is predicted to gain under 4 meV more in the first or 8 meV in the second, and that gain is counted. One that runs out of steps may have up to 50 meV left. The size correction (after Kumagai and Oba) uses a static permittivity of 18 to 21 by axis. Of three sites it is on the one that is lowest at a charge of −1, by 0.01 and 0.07 eV in PBEsol. Its other charges were started only there, and on another site its levels may differ.", "VASP then ran HSE06 on five of the defect's structures and on the perfect cell, with the atoms held. Those are the states that were stable in r²SCAN or might become so, and the hybrid hasn't tested any other charge. The valence-band top is the perfect cell's highest level, moved by r²SCAN's step from its k-point to the true top, and the gap of 4.8 eV is HSE06's by our DFT code. These values leave out spin–orbit coupling, which narrows the ground state's gap by 0.08 eV.", "As the Fermi level rises through the gap, the defect's charge goes from +3 to +2, then −1. (+3/+2) lies 1.31 eV above the valence-band top and 3.54 eV below the conduction-band bottom. (+2/−1) lies 2.01 eV above the valence-band top and 2.84 eV below the conduction-band bottom. It takes more than one electron at once (negative U), and there the charge +1 lies 0.29 eV higher and 0 lies 0.10 eV higher.", "Counting from the valence-band top, the study from r²SCAN's energies, in the same gap, has (+3/+2) at 1.10 eV; (+2/0) at 1.89 eV; (0/−1) at 1.97 eV.", "At a charge of −1, it has 1 W at 1.80 Å, 1 Mg at 2.09 Å and 1 Ca at 2.40 Å, where O had 1 W at 1.93 Å, 1 Mg at 2.09 Å and 1 Ca at 2.36 Å. At a charge of +2, with one unpaired electron and 59% of the atoms' spin on one N, it has 1 O at 1.36 Å, 1 W at 2.01 Å and 1 Ca at 2.44 Å, where O had 1 W at 1.93 Å, 1 Mg at 2.09 Å and 1 Ca at 2.36 Å (of which 1 Mg is now 3.31 Å away), and lies 1.3 Å off the site. At a charge of +3, it has 2 O at 1.41 to 1.50 Å, 1 W at 1.98 Å and 1 Ca at 2.42 Å, where O had 1 W at 1.93 Å, 1 Mg at 2.09 Å and 1 Ca at 2.36 Å (of which 1 Mg is now 3.65 Å away), and lies 1.5 Å off the site.", "At a charge of −1, HSE06 leaves a force of 0.8 eV/Å, net of any in the perfect cell, on an atom, so that state might gain up to some tenths of an eV by relaxing.", "No charge more positive than +3 was calculated, though it may reach one, so a level may be missing. Only the nearest neighbours are listed, so longer bonds may be left out."]}, "run_times": {"this_property": ["Our DFT code, r²SCAN single point (20 atoms, 36 k-points): 10 s on 4 vCPUs (AMD EPYC).", "Our DFT code, HSE06 single point with band energies (20 atoms, 24 k-points, bands at 4 k-points): 66 s on 16 vCPUs (AMD EPYC).", "Our DFT code, r²SCAN single point with band energies (20 atoms, 90 k-points, bands at 4 k-points): 12 s on 4 vCPUs (AMD EPYC).", "Our DFT code, r²SCAN DFPT Γ-point phonons, permittivity and Born charges with their ground state (20 atoms, 36 k-points, further k-points of its own for the field's response): 56 s on 16 vCPUs (AMD EPYC).", "pydefect, finite-size charge corrections, 26 runs: 1 to 4 s each on 4 vCPUs, summing to 62 s.", "Its runs, timed or not, include those on the perfect crystal, and the semilocal search for the defect's structures."]}}